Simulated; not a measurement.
{"formula": "Mo3Se4S2", "space_group": "P3m1", "property": "Raman spectrum", "method": {"name": "harmonic modes at Γ, from force constants by displacements in r²SCAN+rVV10, and Born charges and Raman tensors by perturbation theory in r²SCAN, with Placzek's formula for a powder's areas at 532 nm and 300 K, off resonance", "program": "The DFT code, with our own scripts for the modes, their symmetries and their areas", "known_error": "In our tests on 40 insulators, half of 110 measured Raman lines were met within 1.4%, and nine in ten within 7%; the line of largest area was the one that is measured strongest in 8 of 10 crystals (whose spectra we took from memory), and no efficiency was set against a measured one."}, "notes": ["Strongest means of largest area. Widths aren't calculated, and a narrow line may stand taller.", "Only a few kinds of bond are examined in naming a mode's motion, so it may also stretch others.", "Polar modes are given at their transverse frequencies, with only the Raman area that is scattered within about 15 cm⁻¹ of those. Their longitudinal and oblique waves scatter at other frequencies, and are left out of the lines, the total and the shares.", "Stability away from Γ wasn't calculated."], "caution": "Some of these results are doubtful; see the notes after them.", "structure": {"cell": {"a": 3.258, "c": 19.924}, "sites": [["Mo", "1a", 0, 0, 0], ["Mo", "1a", 0, 0, 0.3496], ["Mo", "1b", "1/3", "2/3", 0.6691], ["Se", "1a", 0, 0, 0.5852], ["Se", "1a", 0, 0, 0.7532], ["Se", "1b", "1/3", "2/3", 0.084], ["Se", "1b", "1/3", "2/3", 0.916], ["S", "1b", "1/3", "2/3", 0.2729], ["S", "1b", "1/3", "2/3", 0.4265]], "relaxed_in": "r²SCAN+rVV10", "starting_structure": "a calculated one from the Alexandria database"}, "values": {"lines_allowed_by_symmetry": 16, "strongest_line_cm-1": 247, "strongest_line_percent_of_area": 52, "strongest_line_efficiency_1e-9_per_cm_per_sr": 2400, "total_efficiency_1e-9_per_cm_per_sr": 4600, "lines": [{"frequency_cm-1": 5, "symmetry": "E", "area_percent_of_strongest": null, "kinetic_energy_and_motion": "Mo 49%, Se 30%, S 21%"}, {"frequency_cm-1": 23, "symmetry": "E", "area_percent_of_strongest": null, "kinetic_energy_and_motion": "Se 48%, Mo 43%"}, {"frequency_cm-1": 35, "symmetry": "A1", "area_percent_of_strongest": null, "kinetic_energy_and_motion": "Se 55%, Mo 41%"}, {"frequency_cm-1": 41, "symmetry": "A1", "area_percent_of_strongest": null, "kinetic_energy_and_motion": "Mo 53%, S 26%, Se 22%"}, {"frequency_cm-1": 170, "symmetry": "E", "area_percent_of_strongest": "<1", "kinetic_energy_and_motion": "Se 100%"}, {"frequency_cm-1": 171, "symmetry": "E", "area_percent_of_strongest": "<1", "kinetic_energy_and_motion": "Se 100%"}, {"frequency_cm-1": 245, "symmetry": "A1", "area_percent_of_strongest": 1, "kinetic_energy_and_motion": "Se 100%; stretches Mo–Se"}, {"frequency_cm-1": 247, "symmetry": "A1", "area_percent_of_strongest": 100, "kinetic_energy_and_motion": "Se 100%; stretches Mo–Se"}, {"frequency_cm-1": 275, "symmetry": "E", "area_percent_of_strongest": "<1", "kinetic_energy_and_motion": "S 100%; stretches Mo–S"}, {"frequency_cm-1": 291, "symmetry": "E", "area_percent_of_strongest": 14, "kinetic_energy_and_motion": "Mo 62%, Se 38%; stretches Mo–Se"}, {"frequency_cm-1": 291, "symmetry": "E", "area_percent_of_strongest": 6, "kinetic_energy_and_motion": "Mo 62%, Se 38%; stretches Mo–Se"}, {"frequency_cm-1": 358, "symmetry": "A1", "area_percent_of_strongest": "<1", "kinetic_energy_and_motion": "Mo 62%, Se 38%; stretches Mo–Se"}, {"frequency_cm-1": 359, "symmetry": "A1", "area_percent_of_strongest": "<1", "kinetic_energy_and_motion": "Mo 62%, Se 38%; stretches Mo–Se"}, {"frequency_cm-1": 368, "symmetry": "E", "area_percent_of_strongest": 50, "kinetic_energy_and_motion": "S 60%, Mo 40%; stretches Mo–S"}, {"frequency_cm-1": 408, "symmetry": "A1", "area_percent_of_strongest": 22, "kinetic_energy_and_motion": "S 100%; stretches Mo–S"}, {"frequency_cm-1": 457, "symmetry": "A1", "area_percent_of_strongest": "<1", "kinetic_energy_and_motion": "S 60%, Mo 40%; stretches Mo–S"}], "optical_modes_by_where_symmetry_allows_them": {"Raman and infrared": "8A1 + 8E"}, "mean_electronic_permittivity": 11.99}, "ground_state": {"method": "r²SCAN+rVV10", "program": "dft", "energy_above_hull_meV_per_atom": 20, "magnetic_order": "none"}, "notes_on_the_results": {"notes": ["Its lines under 50 cm⁻¹ aren't counted among the strongest, in the shares or in the efficiencies. They lie close to the laser's own line, and their areas go nearly as the inverse square of an unsure frequency. As calculated, and in percent of the strongest line above 50 cm⁻¹, those areas are 111 at 5, 13 at 23, 6 at 35 and 3 at 41 cm⁻¹.", "In the vibration at 247 cm⁻¹, with the largest move of an atom taken as 0.1 Å, the first-order changes of length include +0.05 to +0.07 Å for Mo–Se (2.52 Å long).", "For the three strongest lines above 50 cm⁻¹, the sites with at least 15% of the kinetic energy are: Se2 (30%), Se1 (30%), Se4 (20%) and Se3 (20%) in the A1 line at 247 cm⁻¹; Mo2 (40%), S1 (30%) and S2 (30%) in the E line at 368 cm⁻¹; S2 (51%) and S1 (49%) in the A1 line at 408 cm⁻¹. An element's sites are numbered in the structure's order.", "With a least direct gap of only 0.72 eV in r²SCAN+rVV10, the Raman strengths are rough, and in our test a gap of 1.2 eV gave ZnO the wrong strongest line. They grow fast as a gap narrows, so any error in the gap shows in them, and a laser of 2.33 eV that is near the real gap, or above it, gives other strengths, by resonance.", "The lowest frequency is too near zero to tell whether the crystal would distort, since for such a vibration a real one under 20 cm⁻¹ can't be told from an imaginary one.", "The remaining notes are on the crystal's structure and ground state.", "In a separate calculation of its elastic constants at 0 K, a strain lowered the structure's energy, so it came out mechanically unstable. These values are for it undistorted.", "The crystal lies 20 meV per atom above another structure of this formula, one from our own calculations in space group Cmcm.", "At its size, the gap in r²SCAN+rVV10 is typically 20 to 40% too narrow, by our tests, and can be under half the real one."]}, "run_times": {"this_property": ["r²SCAN+rVV10 finite-difference Γ-point phonons with their ground state (9 atoms, 288 k-points): 1.7 min on 16 vCPUs (AMD EPYC).", "r²SCAN DFPT permittivity and Born charges with their ground state (9 atoms, 288 k-points, further k-points of its own for the field's response): 33 s on 16 vCPUs (AMD EPYC).", "r²SCAN DFPT Raman tensors and χ⁽²⁾ with their ground state (9 atoms, 98 k-points, 588-point k-mesh for the density and further k-points of its own for the field's response): 3.8 min on 16 vCPUs (AMD EPYC).", "Together these used 97 vCPU-minutes."]}}